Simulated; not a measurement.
{"formula": "SrAgAsO4", "space_group": "Cmcm", "property": "point defect", "of": {"defect": "Si on As's site"}, "method": {"name": "HSE06 supercell at one k-point, with the atoms held where r²SCAN left them after a search in PBEsol, and corrected for its size", "program": "VASP 6.6.1, with our DFT code for the band gap and the permittivities, and pydefect 0.10.1 for the correction", "known_error": "Only two deep acceptors' levels were checked, which were 0.06 and 0.13 eV deeper than measured; it binds localised holes less deeply than our study in r²SCAN, by up to 2 eV in the widest gaps."}, "notes": ["Charges from +1 to −1 were calculated, in a supercell of 84 atoms whose images lie 9.7 Å apart. There, at one mean-value k-point, away from Γ, VASP relaxed nine defect structures with PBEsol, and then, with r²SCAN, the best at each charge that the defect held. A relaxation stops, often at its first step in the second functional, once it is predicted to gain under 4 meV more in the first or 8 meV in the second, and that gain is counted. One that runs out of steps may have up to 50 meV left. The size correction (after Kumagai and Oba) uses a static permittivity of 7.4 to 13.7 by axis.", "Only the nearest neighbours are listed, so longer bonds may be left out.", "The remaining notes are on the crystal's structure and ground state.", "r²SCAN puts Cu's and Ag's filled d levels too high, so such a compound's gap is typically 0.8 to 1.5 eV too narrow, and can close."], "caution": "Some of these results are doubtful; see the notes after them.", "values": {"host_band_gap_eV": 3.12, "stable_charges": [0, -1], "further_charges_may_be_stable": true, "transition_levels": [{"charges": "0/-1", "above_valence_band_eV": 0.6, "below_conduction_band_eV": 2.52}]}, "structure": {"cell": {"a": 6.1, "b": 9.677, "c": 7.206}, "sites": [["Ag", "4c", 0, 0.3146, 0.25], ["Sr", "4a", 0, 0, 0], ["As", "4c", 0, 0.647, 0.25], ["O", "8f", 0, 0.2521, 0.5593], ["O", "8g", 0.2231, 0.541, 0.25]], "relaxed_in": "r²SCAN", "starting_structure": "a calculated one, made by putting other elements into a structure from the Materials Project or the Crystallography Open Database and relaxing it with the learned potential PET-OMat"}, "ground_state": {"method": "r²SCAN", "program": "our DFT code", "energy_above_hull_meV_per_atom": 37, "magnetic_order": "none"}, "notes_on_the_results": {"notes": ["VASP then ran HSE06 on three of the defect's structures and on the perfect cell, with the atoms held. Those are the states that were stable in r²SCAN or might become so, and the hybrid hasn't tested any other charge. The valence-band top is the perfect cell's highest level, moved by r²SCAN's step from its k-point to the true top, and the gap of 3.1 eV is HSE06's by our DFT code.", "As the Fermi level rises through the gap, the defect's charge goes from 0 to −1. (0/−1) lies 0.60 eV above the valence-band top and 2.52 eV below the conduction-band bottom. No positive state was found to be stable in the gap (but no starting structure put a second hole into the first one's distortion).", "Counting from the valence-band top, the study from r²SCAN's energies, in the same gap, has (0/−1) at 1.17 eV. That study's energy at a charge of 0 isn't plain r²SCAN's, whose self-interaction tends to spread a carrier. The trapped hole's energy is taken from its orbital, as calculated in the same structure without that carrier.", "At a charge of −1, it has 4 O at 1.64 Å, where As had 4 O at 1.69 Å. At a charge of 0, with one unpaired electron and 86% of the atoms' spin on one Ag and two O, it has 4 O at 1.61 to 1.68 Å, where As had 4 O at 1.69 Å.", "With self-interaction taken out, the study in r²SCAN traps a hole 1.17 eV from the valence-band top, at a charge of 0. Methods can differ by half an eV or more on such a carrier, even on one structure.", "HSE06 often makes so wide a gap too narrow, by a few tenths of an eV or, in the widest, by over 2 eV, so levels may lie further from one edge or both than is given, and one just inside the true gap may be missed."]}, "run_times": {"this_property": ["Our DFT code, r²SCAN single point (14 atoms, 48 k-points): 7 s on 4 vCPUs (Intel Xeon).", "Our DFT code, HSE06 single point with band energies (14 atoms, 48 k-points, bands at 3 k-points): 52 s on 16 vCPUs (AMD EPYC).", "Our DFT code, r²SCAN single point with band energies (14 atoms, 90 k-points, bands at 4 k-points): 12 s on 4 vCPUs (Intel Xeon).", "Our DFT code, r²SCAN DFPT Γ-point phonons, permittivity and Born charges with their ground state (14 atoms, 72 k-points, further k-points of its own for the field's response): 6.0 min on 4 vCPUs (AMD EPYC 7R43).", "pydefect, finite-size charge corrections, 16 runs: 2 to 4 s each on 4 vCPUs, summing to 42 s.", "Its runs, timed or not, include those on the perfect crystal, and the semilocal search for the defect's structures."]}}